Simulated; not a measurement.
{"formula": "Cs2AgF3", "space_group": "C2/c", "property": "spin–orbit splittings at the band edges", "method": {"name": "r²SCAN with spin–orbit coupling", "program": "dft", "known_error": "In our tests on 11 semiconductors with no atom heavier than tellurium, r²SCAN's split-off energies were typically 5% under the measured ones (in Carrier and Wei, arXiv:cond-mat/0403409), while its gaps are usually too narrow, and its spin splittings have had only one test against measurement (Sakano et al., arXiv:1205.3005)."}, "notes": ["The bands, and so the gap, were made self-consistent with spin–orbit coupling, with no atom moved.", "The crystal has an inversion, which with time reversal keeps every level twofold, so no band's spins are split.", "Coordinates of k are in the reciprocal axes of the conventional cell.", "The remaining notes are on the crystal's structure and ground state.", "r²SCAN puts Cu's and Ag's filled d levels too high, so such a compound's gap is typically 1 to 2 eV too narrow, and can close."], "caution": "The crystal's structure or ground state is in some doubt; see the notes after the results.", "structure": {"cell": {"a": 12.122, "b": 7.333, "c": 7.01, "beta": 108.95}, "sites": [["Cs", "8f", 0.1562, 0.161, 0.1828], ["Ag", "4e", 0, 0.5597, 0.25], ["F", "4e", 0, 0.881, 0.25], ["F", "8f", 0.1668, 0.4875, 0.4631]], "relaxed_in": "r²SCAN", "starting_structure": "a calculated one from the Alexandria database"}, "values": {"r²SCAN_gap_without_the_coupling_eV": 3.1, "r²SCAN_gap_with_the_coupling_eV": 3.06, "valence_top_at": "near k = (0.5, 0, 0)", "conduction_bottom_at": "Γ", "valence_spin_splitting_meV": 0, "valence_spin_splitting_coefficient_α_eV_Å": 0, "conduction_spin_splitting_meV": 0, "conduction_spin_splitting_coefficient_α_eV_Å": 0}, "ground_state": {"method": "r²SCAN", "program": "dft", "energy_above_hull_meV_per_atom": 50, "magnetic_order": "none"}, "notes_on_the_results": {"notes": ["Without the coupling, neither edge is a threefold level that lies clear of the other bands, so no split-off energy is given.", "The remaining notes are on the crystal's structure and ground state.", "Learned potentials relaxed some other structures of this formula and put them higher, and DFT didn't calculate them, so one may still be lower."]}, "run_times": {"this_property": ["r²SCAN+SOC single point with band energies (12 atoms, 48 k-points, with a search for the band edges over many further k-points): 23 s on 16 vCPUs (Intel Xeon)."]}}